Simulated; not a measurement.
{"formula": "Ba6NiPd", "space_group": "P-31c", "property": "surface energy and work function", "of": {"face": "(1 0 -1 1)", "terminations": ["Ba, with Ba at 0.52 Å and Pd at 0.71 Å beneath it as cut", "Ba, with Ba at 0.46 Å and Ba at 0.99 Å beneath it as cut"]}, "method": {"name": "r²SCAN on a slab", "program": "dft", "known_error": "In our r²SCAN tests on four faces of Fe and Ni, work functions were 0.25 to 1.0 eV too low, and Fe's mean surface energy matched measurement; other magnets' are untested."}, "notes": ["The slab was started in the crystal's magnetic order, and no other was tried at the face.", "The surface stress is rough: in our test on one face of a metal, it went from 0.8 to 1.9 N/m with the mesh and the thickness.", "The cut breaks 2.3 Ba–Pd (3.20 Å) and 1.6 Ba–Ni (3.14 Å) bonds per nm², for the two new faces together.", "The slab's two sides differ, so its energy and stress are their means, and any pair of numbers is in the order of the terminations.", "The slab is bare and stoichiometric. A learned potential (PET-OMat) chose its cut and starting positions, from which r²SCAN relaxed it, with its middle held. A reconstruction may have been missed, and no other thickness was tried.", "The remaining notes are on the crystal's structure and ground state.", "r²SCAN can give a metal moments that are too large, or that the real one lacks, and can choose the wrong order."], "caution": "Some of these results are doubtful; see the notes after them.", "values": {"mean_surface_energy_J_per_m2": 0.43, "work_function_eV": [2.24, 2.27], "mean_tensile_surface_stress_averaged_over_directions_N_per_m": 0.1, "outer_atoms_move_out_from_slab_middle_A": [{"Ba": -0.07}, {"Ba": -0.02}]}, "structure": {"cell": {"a": 7.812, "c": 14.953}, "sites": [["Ba", "12i", 0.0099, 0.3306, 0.1229], ["Ni", "2b", 0, 0, 0], ["Pd", "2c", "1/3", "2/3", 0.25]], "relaxed_in": "r²SCAN", "starting_structure": "a calculated one from the Alexandria database", "slab": {"atoms": 32, "thickness_A": 12.3, "surface_cell": {"a": 7.81, "b": 16.87, "gamma": 76.6}}}, "ground_state": {"method": "r²SCAN", "program": "dft", "energy_above_hull_meV_per_atom": 38, "magnetic_order": "ferromagnetic"}, "notes_on_the_results": {"notes": ["Another cut of this face gives 0.4 J/m².", "Another cut of this face, which the learned potential puts about as low or lower, wasn't calculated to the end or failed a check."]}, "run_times": {"this_property": ["The learned potential PET-OMat, first guess at the structure, which DFT may not use (16 atoms): 10 s on 4 vCPUs (AMD EPYC).", "The learned potential PET-OMat, screening and relaxations of candidate slabs, 3 runs (at most 96 atoms): from 41 s (1 face) to 6.5 min (14 faces) on 16 vCPUs, summing to 8.9 min.", "r²SCAN relaxation in a fixed cell, 11 runs (spin-polarised, cell with vacuum): from 2.1 min (16 atoms, 25 k-points, 4 steps) to 27 min (32 atoms, 15 k-points, 5 steps) on 16 vCPUs, summing to 2.3 h.", "r²SCAN relaxation in a fixed cell (64 atoms, 9 k-points, spin-polarised, cell with vacuum, 18 steps): 19 min on 32 vCPUs (AMD EPYC).", "r²SCAN single point, 19 runs: from 36 s (16 atoms, 245 k-points, spin-polarised) to 42 min (64 atoms, 16 k-points, spin-polarised, cell with vacuum) on 16 vCPUs, summing to 4.3 h.", "Together these used 117 vCPU-hours.", "These runs were for 8 cuts of its faces together."]}}